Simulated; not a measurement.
{"formula": "Ge", "space_group": "P4_32_12", "property": "Seebeck coefficient against doping and temperature", "of": {"carriers": "electrons"}, "method": {"name": "Boltzmann equation at a constant relaxation time, on r²SCAN's bands with spin–orbit coupling", "program": "The DFT code and BoltzTraP2 26.3.1", "known_error": "In our tests on 18 doped crystals with gaps under 1 eV in r²SCAN, it missed 76 measured coefficients by 24 μV/K in the median, and nine in ten by under 100."}, "notes": ["BoltzTraP2 interpolated the bands from 532 k-points that symmetry leaves distinct, and misses further points near the edges by about 4 meV.", "Each mass is that of one parabolic band with as many electrons and the same conductivity or Seebeck coefficient. Those are of the electrons alone, and count the undoped crystal's own among them.", "The values without an axis are for grains of all orientations side by side.", "While one sign of carrier conducts, the coefficient depends on how the relaxation time changes with energy, and not on its length. The second set of values has scattering in proportion to the density of states, which in doped crystals missed measurements by more, nearly always falling short, and sometimes had the wrong sign.", "Doping only moves the Fermi level in the static crystal's bands, which is crude at 10²¹ per cm³. Phonon drag and polarons are left out, and whether the crystal can be so doped or so heated isn't calculated.", "The remaining notes are on the crystal's structure and ground state.", "The measured crystal that matches it was made under high pressure, and may be only metastable at normal pressure.", "A real form can lie above another if it is made at high pressure or temperature. DFT can also misrank two forms, as r²SCAN puts rutile above anatase, and hcp Co above bcc."], "caution": "Some of these results are doubtful; see the notes after them.", "values": {"net_doping_per_cm3": [1e+18, 1e+19, 1e+20, 1e+21], "seebeck_coefficient_microvolt_per_K": {"300 K": [-330, -151, -63, -62], "600 K": [-446, -261, -144, -99], "900 K": [-329, -365, -223, -127]}, "seebeck_coefficient_with_scattering_by_density_of_states_microvolt_per_K": {"300 K": [-270, -98, 8, -4], "600 K": [-361, -172, -22, -2], "900 K": [-364, -236, -69, -4]}, "seebeck_coefficient_by_axis_microvolt_per_K": {"a": {"300 K": [-329, -150, -62, -65], "600 K": [-446, -260, -145, -103], "900 K": [-324, -366, -226, -130]}, "c": {"300 K": [-331, -153, -65, -52], "600 K": [-449, -263, -142, -89], "900 K": [-342, -362, -216, -119]}}, "conductivity_over_relaxation_time_1e18_per_ohm_m_s": {"300 K": [0.23, 2.2, 15, 100], "600 K": [0.19, 1.8, 14, 96], "900 K": [0.31, 1.5, 13, 89]}, "conductivity_over_relaxation_time_by_axis_1e18_per_ohm_m_s": {"a": {"300 K": [0.26, 2.4, 17, 110], "600 K": [0.21, 2.0, 16, 110], "900 K": [0.34, 1.6, 14, 100]}, "c": {"300 K": [0.19, 1.8, 13, 77], "600 K": [0.16, 1.5, 12, 72], "900 K": [0.25, 1.2, 10, 67]}}, "undoped_seebeck_coefficient_microvolt_per_K": {"600 K": -258, "900 K": -194}, "undoped_seebeck_coefficient_with_scattering_by_density_of_states_microvolt_per_K": {"600 K": -567, "900 K": -375}, "undoped_seebeck_coefficient_by_axis_microvolt_per_K": {"a": {"600 K": -226, "900 K": -186}, "c": {"600 K": -357, "900 K": -216}}, "undoped_conductivity_over_relaxation_time_1e18_per_ohm_m_s": {"600 K": 0.014, "900 K": 0.25}, "undoped_conductivity_over_relaxation_time_by_axis_1e18_per_ohm_m_s": {"a": {"600 K": 0.016, "900 K": 0.27}, "c": {"600 K": 0.01, "900 K": 0.19}}, "undoped_carriers_of_each_sign_per_cm3": {"600 K": 5.2e+16, "900 K": 1.2e+18}, "fermi_level_above_the_conduction_band_bottom_eV": {"300 K": [-0.03, 0.05, 0.21, 0.43], "600 K": [-0.13, 0.0, 0.17, 0.41], "900 K": [-0.23, -0.09, 0.11, 0.38]}, "conductivity_mass_in_electron_masses": {"300 K": [0.12, 0.13, 0.18, 0.28], "600 K": [0.15, 0.15, 0.2, 0.29], "900 K": [0.19, 0.19, 0.22, 0.32]}, "seebeck_mass_in_electron_masses": {"300 K": [0.28, 0.29, 0.46, 2.1], "600 K": [0.35, 0.37, 0.62, 1.8], "900 K": [0.58, 0.6, 0.84, 1.6]}, "highest_power_factor_over_relaxation_time_1e10_W_per_m_K2_s": {"300 K": 38, "600 K": 95, "900 K": 140}, "doping_at_that_power_factor_per_cm3": {"300 K": 1e+21, "600 K": 1e+21, "900 K": 1e+21}, "seebeck_coefficient_at_that_power_factor_microvolt_per_K": {"300 K": -62, "600 K": -99, "900 K": -127}, "with_a_coefficient_of_at_least_100_microvolt_per_K": {"highest_power_factor_over_relaxation_time_1e10_W_per_m_K2_s": {"300 K": 5.1, "600 K": 95}, "doping_at_that_power_factor_per_cm3": {"300 K": 1e+19, "600 K": 1e+21}, "seebeck_coefficient_at_that_power_factor_microvolt_per_K": {"300 K": -134, "600 K": -101}}, "gap_of_these_bands_eV": 0.7}, "structure": {"cell": {"a": 5.948, "c": 7.09}, "sites": [["Ge", "4a", 0.0846, 0.0846, 0], ["Ge", "8b", 0.1272, 0.6692, 0.9944]], "relaxed_in": "r²SCAN", "starting_structure": "a measured one from the Crystallography Open Database"}, "ground_state": {"method": "r²SCAN", "program": "dft", "energy_above_hull_meV_per_atom": 177, "magnetic_order": "none"}, "notes_on_the_results": {"notes": ["The undoped crystal's own electrons and holes change the coefficient by 10 μV/K or more up to 10¹⁸ per cm³ at 900 K, and the second set's often at heavier doping and lower temperature too. Those values hang on the gap, and on giving electrons and holes the same relaxation time. r²SCAN usually makes a gap too narrow. HSE06 gives these bands a gap of 0.93 eV.", "The bands have a gap of 0.70 eV, against a gap of 0.72 eV without spin–orbit coupling.", "Within 0.3 eV of their bottom, the conduction bands have minima at a point near k = (0.35, 0.35, 0) (4 valleys), at a point near k = (0.4, 0, 0.45) (8 valleys, 0.23 eV higher) and at a point near k = (0.42, 0, 0.5) (4 valleys, 0.28 eV higher). Here k is in the reciprocal axes of the conventional cell. Valleys with a barrier of under 15 meV between them count as one.", "The undoped values hang on the gap, and the coefficient above all on the assumption that electrons and holes have the same relaxation time. At 600 K they hold only for a perfect crystal, since a real one's defects can outnumber so few carriers. At 300 K the gap is too wide for the sums to give them.", "The highest power factor is sought among the dopings of 10¹⁷ to 10²¹ per cm³ that give the coefficient the carriers' own sign, and leave the Fermi level within 0.5 eV of the gap. At 300, 600 and 900 K it is still rising at one of those limits. At 300 and 600 K its coefficient is under 100 μV/K in size, so the carriers' own conduction of heat would leave a poor thermoelectric.", "The remaining notes are on the crystal's structure and ground state.", "Another structure of this formula, a measured one (COD 9011999) in space group Fd-3m, lies 176 meV per atom below the crystal.", "At its size, the gap in r²SCAN is typically 20 to 40% too narrow, by our tests, and can be under half the real one."]}, "run_times": {"this_property": ["r²SCAN+SOC single point with band energies, 5 runs (12 atoms, 72 k-points): from 19 s (bands at 24 k-points) to 75 s (bands at 129 k-points) on 16 vCPUs (AMD EPYC), summing to 4.5 min.", "BoltzTraP2, band interpolation and Boltzmann transport (12 atoms, 24 bands, 532 irreducible k-points): 12 s on 4 vCPUs (AMD EPYC).", "BoltzTraP2, band interpolation and search for valleys (12 atoms, 24 bands, 532 irreducible k-points): 9 s on 4 vCPUs (AMD EPYC).", "Together these used 73 vCPU-minutes."]}}